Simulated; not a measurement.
{"formula": "Sc2CrTeO8", "space_group": "Cmmm", "property": "orbital make-up of the electronic states", "method": {"name": "r²SCAN, with Löwdin's projections of the states", "program": "our DFT code", "known_error": "In our tests on 61 crystals, our DFT code and VASP agreed within 0.05 eV on a centre and 1 point on a share nine times in ten, but another choice of orbitals often changes a share by 10 to 60% of itself, and typically moves a centre by 0.1 eV, or by 0.3 for an early metal's d and 0.7 for a metal's p."}, "notes": ["Our DFT code projects the states on free atoms' orbitals, made orthogonal by Löwdin's method, and our own script averages over energy, so counts and shares are approximate.", "A shell's centre is the mean energy of the middle 80% of its filled states, over all its element's atoms, and its marks are the means around their 10% and 90% points. Its count includes its share of the bonds, so a formally empty shell has one too.", "What a shell has below the lowest energy that is counted, as in the 2s bands of N, O and F, is left out, so its count can be short.", "Energies are from the valence-band top, and states are counted down to −12 eV, or −17 for Te 5s. A shell may have gaps between its marks, so its centre is a mean and needn't be a level. Weight in a distant band can pull a mark far out, and the centre too.", "The shares of the highest filled and the lowest empty state are means over any states that are degenerate with them. Those within 0.3 eV can differ, since a flatter band nearby can outweigh that state.", "The rest of the states lies in shells that aren't named, such as most elements' outer s, or in no orbital, as between the atoms. Most metals' empty p shells aren't projected on, so their neighbours' counts and shares take in part of that weight.", "The d shell of Sc is wide enough to take in part of the neighbours' states, so its weight in the filled states can be too high.", "These states are calculated without spin–orbit coupling, which would split Te 5p.", "The remaining notes are on the crystal's structure and ground state.", "r²SCAN can choose the wrong magnetic order, or give one to a crystal that really has none."], "caution": "The crystal's structure or ground state is in some doubt; see the notes after the results.", "values": {"filled_shells": {"Sc 3d": {"electrons_per_atom": 1.1, "centre_eV": -3.44, "lower_mark_eV": -5.9, "upper_mark_eV": -1.6}, "Cr 3d": {"electrons_per_atom": 3.9, "centre_eV": -2.97, "lower_mark_eV": -5.2, "upper_mark_eV": -0.4}, "Te 5s": {"electrons_per_atom": 0.7, "centre_eV": -10.14, "lower_mark_eV": -10.3, "upper_mark_eV": -8.9}, "Te 5p": {"electrons_per_atom": 1.2, "centre_eV": -6.24, "lower_mark_eV": -6.6, "upper_mark_eV": -4.6}, "O 2p": {"electrons_per_atom": 5.0, "centre_eV": -3.07, "lower_mark_eV": -5.8, "upper_mark_eV": -1.2}}, "shares_within_0.3_eV_of_the_valence_band_top_percent": {"Cr 3d": 53, "O 2p": 39, "Sc 3d": 4, "the rest": 4}, "shares_within_0.3_eV_of_the_conduction_band_bottom_percent": {"Cr 3d": 56, "O 2p": 34, "Sc 3d": 6, "the rest": 3}, "shares_of_the_highest_filled_state_percent": {"Cr 3d": 51, "O 2p": 42, "Sc 3d": 3, "the rest": 4}, "shares_of_the_lowest_empty_state_percent": {"Cr 3d": 59, "O 2p": 28, "Sc 3d": 7, "Te 5s": 1, "the rest": 4}}, "structure": {"cell": {"a": 6.495, "b": 6.762, "c": 6.156}, "sites": [["Sc", "4k", 0, 0, 0.2443], ["Cr", "2b", 0.5, 0, 0], ["Te", "2c", 0.5, 0, 0.5], ["O", "4g", 0.2166, 0, 0], ["O", "4h", 0.2075, 0, 0.5], ["O", "8n", 0, 0.316, 0.2559]], "relaxed_in": "r²SCAN", "starting_structure": "a calculated one from the Alexandria database"}, "ground_state": {"method": "r²SCAN", "program": "our DFT code", "energy_above_hull_meV_per_atom": 76, "magnetic_order": "antiferromagnetic"}, "notes_on_the_results": {"notes": ["The remaining notes are on the crystal's structure and ground state.", "Without a U, the gap in r²SCAN of a compound with moments on an open d shell can be several times too narrow."]}, "run_times": {"this_property": ["Our DFT code, r²SCAN single point with density of states (24 atoms, 5×5×5 k-mesh, 10×10×10 k-mesh for the density of states, spin-polarised): 42 s on 16 vCPUs (AMD EPYC)."]}}